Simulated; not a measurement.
{"formula": "MgMoN2", "space_group": "P6_3/mmc", "property": "a calculation that gave no result", "of": {"calculation": "a search for hops in a learned potential", "settings": {"ion": "N", "by": "interstitial"}}, "method": {"name": "a search for hops in a learned potential, for the crystal as relaxed in r²SCAN", "program": "UPET 0.3.1, and the DFT code"}, "structure": {"cell": {"a": 2.909, "c": 10.527}, "sites": [["Mg", "2a", 0, 0, 0], ["Mo", "2c", "1/3", "2/3", 0.25], ["N", "4f", "1/3", "2/3", 0.6275]], "relaxed_in": "r²SCAN", "starting_structure": "a measured one from the Crystallography Open Database"}, "ground_state": {"method": "r²SCAN", "program": "dft", "energy_above_hull_meV_per_atom": 0, "magnetic_order": "none"}, "notes_on_the_results": {"notes": ["No barrier is given for interstitial N, since the search in the learned potential failed to reach the saddle of a hop that may decide the barrier, and a second search, in PET-OMat, gave no sound path either. So DFT had no sound path to calculate. The search ran in the learned potential PET-MAD, in a supercell of 72 atoms that repeats every 8.7 Å, with the crystal's lattice held. The interstitial and its saddles were then relaxed again in a cell of 216 atoms (13.7 Å), whose energies are given. The potential has no notion of charge. The interstitial can rest in several forms. Form A is at (0.44, 0.11, 0.12), with 2 Mg at 1.93 to 2.24 Å, 2 Mo at 1.96 to 2.22 Å and 1 N at 1.30 Å. Form B, which is 0.05 eV higher, is at (0.67, 0.33, 0.04), with 3 Mg at 1.91 Å and 1 N at 1.26 Å. Energies are counted from the interstitial's lowest form. The interstitial's lowest hops are one from form A to form A, of 0.65 Å, with its saddle at 0.24 eV; one from form A to form B, of 0.90 Å along c, at 0.69 eV; one from form A to form A, of 2.26 Å along a, at 1.96 eV (3.47 in the smaller cell); one from form A to form B, of 2.45 Å along ⟨2 −2 1⟩, at 2.74 eV in the smaller cell. A saddle that is given only for the smaller cell couldn't be followed into the larger. Of 40 candidate hops, 7 were followed to a saddle, and 3 of those proved to be several hops in a row. As the potential relaxes them, without DFT, the hops that it followed to a saddle cross the crystal in the ab plane at 1.96 eV, which fails a check and may be far off. That figure doesn't count as a value. As the potential relaxes it, a form of the interstitial has equivalent places 0.7 Å apart, which the search counts as one. No saddle was sought for the step between them, so if the path needs that step, the barrier may be higher. Halfway along, and roughly relaxed by the potential in the smaller cell, one hop whose saddle wasn't reached lies at 0.26 eV. The search broke down there, so that is no result. Its band had its highest image at 10.41 eV when given up, which is no result either. The search was then repeated with PET-OMat as the potential. As the potential relaxes them, without DFT, the hops that it followed to a saddle cross the crystal in the ab plane at 0.57 eV, which is at best an upper limit. That figure doesn't count as a value. As the potential relaxes it, a form of the interstitial has equivalent places 0.7 Å apart, which the search counts as one. No saddle was sought for the step between them, so if the path needs that step, the barrier may be higher. Halfway along, and roughly relaxed by the potential in the smaller cell, one hop whose saddle wasn't reached lies at 4.52 eV. The search broke down there, so that is no result. Its band had its highest image at 11.87 eV when given up, which is no result either. Every barrier, place, length and energy here, but the perfect crystal's, comes from structures that the learned potential relaxed and DFT didn't. Fixed settings of the search for hops, unless a run says otherwise: BFGS relaxes the defect's forms to 0.015 eV/Å or for 150 steps, whichever comes first. A band starts with 5 to 9 images between its ends, and has springs of 1 eV/Å² and the improved tangent. FIRE moves it to 0.3 eV/Å or for 25 steps, and then, with its top image climbing and looser limits for the others, to 0.04 eV/Å or for 80 steps. A band that passes a resting place is split there. A top image that hasn't settled is then moved on its own, by BFGS. A hop is given up if its ends relax to other places, if over 0.12 eV/Å is left on its top image, or if an atom jumps over 2.2 Å between images. In a larger cell BFGS relaxes each form and saddle to 0.01 eV/Å or for 110 steps, with a saddle kept from moving along its band. Any band still running 120 minutes into the search is stopped, and so is any relaxation at 180 minutes. Within one search, any second potential only recalculates the energies, with no atom moved, and its figures aren't given here.", "The remaining notes are on the crystal's structure and ground state.", "At its size, the gap in r²SCAN is typically 20 to 40% too narrow, by our tests, and can be under half the real one."]}, "run_times": {"this_calculation": ["The learned potential PET-MAD, relaxations and nudged elastic bands for an interstitial's hops (73 atoms, at least 7 paths, minima and saddles relaxed again with 217 atoms): 2.0 h on 16 vCPUs (AMD EPYC).", "The learned potential PET-OMat, relaxations and nudged elastic bands for an interstitial's hops (73 atoms, at least 7 paths, minima and saddles relaxed again with 217 atoms): 81 min on 16 vCPUs (AMD EPYC).", "Together these used 54 vCPU-hours."]}}